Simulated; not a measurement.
{"formula": "CuGa", "space_group": "C2/m", "property": "optical response and colour of a metal", "method": {"name": "r²SCAN", "program": "dft", "known_error": "In our tests on 21 metals, its reflectance near 633 nm missed the measured one by 4 percentage points in the median, but by 19 to 28 in copper, TiN and AuAl₂, and in an earlier test by 38 in VN."}, "notes": ["The spectrum is that of independent particles, without local fields or spin–orbit coupling. The free electrons' damping isn't calculated, but taken as 0.1 eV. The transitions between bands are smeared by 0.1 eV, and their lifetimes, which would smooth peaks and dips, are left out.", "A reflectance is a flat surface's at normal incidence, and the colour is that of its mirror reflection in daylight. They and ε are means over polarisations. The film is free-standing and has that mean ε, and the sunlight is AM1.5G. The sphere is far smaller than the wavelength, and a value for a range is a mean over photon energy. The dip is the lowest clear local minimum from 390 to 750 nm, and its place is only rough.", "r²SCAN puts the filled d bands of Cu too high, so any transitions from them begin too low, in a true metal by some tenths of an eV.", "The lowest plasmon is taken as the first energy at which ε₁ rises through zero with an ε₂ under 2, or under 5 if that zero is sharp. The strongest peak of energy loss can lie far higher. Over 8 eV ε₁ often grazes zero, so the plasmon can be many eV wide, and another zero could have counted. Its energy hasn't been tested against measurement."], "values": {"unscreened_plasma_energy_of_free_electrons_eV": 6.99, "least_unscreened_plasma_energy_over_polarisations_eV": 6.25, "polarisation_of_plasmon_and_onset": "in the direction in which the crystal conducts best", "lowest_plasmon_eV": 14.7, "interband_onset_eV": null, "reflectance_percent": {"450 nm": 72, "550 nm": 69, "633 nm": 66, "650 nm": 66}, "permittivity_at_633_nm": {"ε1": -9.8, "ε2": 29}, "dip_in_reflectance": {"wavelength_nm": 660, "reflectance_percent": 66}, "interband_ε2": {"0.5 eV": 76, "0.75 eV": 56, "1 eV": 36, "1.25 eV": 28, "1.5 eV": 30, "2 eV": 29, "3 eV": 12, "5 eV": 7.1}, "plasmonic_quality_−ε1/ε2_at_633_nm": 0.33, "colour_CIELAB": {"L*": 86, "a*": -1, "b*": -2, "C*": 2}, "sunlight_absorbed_by_an_opaque_piece_percent": 27, "daylight_through_a_10_nm_film_percent": 14, "width_of_hyperbolic_range_eV": 0.0, "absorption_of_a_small_sphere_in_water_um2_per_um3": {"400 to 700 nm": 11, "700 to 1350 nm": 3.6}, "mean_interband_ε2_from_800_to_2500_nm": 42}, "structure": {"cell": {"a": 11.991, "b": 4.075, "c": 6.929, "beta": 124.82}, "sites": [["Cu", "2a", 0, 0, 0], ["Cu", "4i", 0.112, 0, 0.7761], ["Cu", "4i", 0.2561, 0, 0.2385], ["Ga", "2d", 0, 0.5, 0.5], ["Ga", "4i", 0.1559, 0, 0.4611], ["Ga", "4i", 0.3804, 0, 1]], "relaxed_in": "r²SCAN", "starting_structure": "a calculated one from the Open Quantum Materials Database"}, "ground_state": {"method": "r²SCAN", "program": "dft", "energy_above_hull_meV_per_atom": 11, "magnetic_order": "none"}, "notes_on_the_results": {"notes": ["The free electrons' plasma energy is 6.99 eV (7.5 along b, 7.1 at 6° from c and 6.3 nearly perpendicular to the bc plane). The plasmon is given for light polarised in the direction in which the crystal conducts best. With the transitions between bands, the lowest plasmon lies at 14.70 eV, where that polarisation's ε₁ rises through zero and ε₂, with the free electrons' part, is 0.55.", "For light polarised in the direction in which the crystal conducts best, the ε₂ of the transitions between bands is already over 1 at 0.3 eV, the lowest energy that is looked at, so no onset is given. A clear window, in which it stays under 1 just above the plasmon, is looked for only where the plasmon lies under 5 eV.", "At 633 nm, depending on the polarisation, the reflectance runs from 64 to 67%, a contrast of 3 points.", "The absorption of a small sphere of it in water has no strong, clear peak between 0.5 and 5 eV, but rises to 74 μm² per μm³ by 5 eV. The sphere's plasmon needs ε₁ near −3.5 and a small ε₂.", "The remaining notes are on the crystal's structure and ground state.", "The crystal lies 11 meV per atom above another structure of this formula, one from our own calculations in space group C2/m too but with its atoms arranged differently."]}, "run_times": {"this_property": ["r²SCAN single point with independent-particle optics (10 atoms, 480 k-points, 240-point k-mesh for the optics, 126 bands, k·p interpolation between the k-points): 51 s on 16 vCPUs (AMD EPYC)."]}}